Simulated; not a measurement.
{"formula": "Mn(SO4)2·2H2O", "space_group": "P-1", "property": "band gap", "method": {"name": "HSE06, without phonons or spin–orbit coupling", "program": "dft", "known_error": "In our tests on 44 magnetic insulators of 3d metals, HSE06 missed the measured gap, mostly an edge of absorption, by 0.7 eV on average, and was usually too wide."}, "notes": ["Excitations within a partly filled d shell can absorb light far below this gap.", "Coordinates of k are in the reciprocal axes of the conventional cell.", "The remaining notes are on the crystal's structure and ground state.", "r²SCAN+U+rVV10 can choose the wrong magnetic order, or give one to a crystal that really has none."], "caution": "The crystal's structure or ground state is in some doubt; see the notes after the results.", "structure": {"cell": {"a": 5.369, "b": 7.218, "c": 9.688, "alpha": 68.57, "beta": 83.7, "gamma": 71.63}, "sites": [["Mn", "2i", 0.0171, 0.488, 0.2526], ["H", "2i", 0.2465, 0.1697, 0.9153], ["H", "2i", 0.2898, 0.1811, 0.7451], ["H", "2i", 0.2805, 0.1008, 0.3641], ["H", "2i", 0.4231, 0.2249, 0.2249], ["S", "2i", 0.1295, 0.7441, 0.4172], ["S", "2i", 0.1496, 0.7396, 0.9242], ["O", "2i", 0.1075, 0.1127, 0.0808], ["O", "2i", 0.1385, 0.1234, 0.609], ["O", "2i", 0.1566, 0.5665, 0.5668], ["O", "2i", 0.1835, 0.6495, 0.8022], ["O", "2i", 0.1823, 0.5507, 0.0669], ["O", "2i", 0.2117, 0.6291, 0.3076], ["O", "2i", 0.2714, 0.2602, 0.8118], ["O", "2i", 0.3253, 0.8456, 0.4102], ["O", "2i", 0.3081, 0.2396, 0.3108], ["O", "2i", 0.3694, 0.8212, 0.909]], "relaxed_in": "r²SCAN+U+rVV10 (U = 1.7 eV on Mn)", "starting_structure": "a calculated one from the Alexandria database"}, "values": {"band_gap_eV": 3.06, "gap_type": "direct", "valence_top_at": "zone-boundary point k = (0, 0.5, 0)", "conduction_bottom_at": "zone-boundary point k = (0, 0.5, 0)", "least_direct_gap_eV": 3.06, "sizes_of_the_largest_moments_within_atomic_spheres_μB": {"Mn": 2.62}}, "ground_state": {"method": "r²SCAN+U+rVV10", "program": "dft", "energy_above_hull_meV_per_atom": 16, "band_gap_eV": 1.92, "magnetic_order": "ferromagnetic", "kind_of_order_is_decided_in_this_method": false}, "notes_on_the_results": {"notes": ["Both edges belong to the majority spin.", "The remaining notes are on the crystal's structure and ground state.", "The magnetic order is undecided, since the lowest states are too close to rank with confidence."]}, "run_times": {"this_property": ["HSE06 single point with band energies (34 atoms, 24 k-points, bands at 5 k-points, spin-polarised): 33 s on 16 vCPUs (AMD EPYC)."]}}